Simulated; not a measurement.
{"formula": "NaNd2IrO6", "space_group": "P2_1/c", "property": "magnetic ordering temperature, exchange couplings and magnons", "method": {"name": "r²SCAN fit to collinear orders' energies, with a classical Monte Carlo", "program": "Our DFT code and UppASD 6.0.2", "known_error": "On insulators in our tests, it came within a quarter of the measured ordering temperature for 8 of 17, and was mostly too high."}, "notes": ["These values belong to the calculated collinear order, which may well not be the real one, and another order would have others.", "The couplings are from the energies of collinear orders, with the relaxed crystal held. 17 runs were made, in cells of up to 40 atoms. The k-meshes have 36 to 72 points.", "The model leaves out anisotropy, which can hold a collinear order against a small gain.", "The Curie–Weiss temperature is much rougher than an ordering temperature, and can have the wrong sign where couplings compete.", "A coupling's neighbours are the number of such pairs that an atom of its first site has, on average.", "With the same couplings, quantum spins S would have mean-field and Curie–Weiss temperatures (S + 1)/S times as large as these classical ones.", "The values leave out spin–orbit coupling.", "The remaining notes are on the crystal's structure and ground state.", "Nd is calculated as trivalent, with its 4f electrons held in the core, so their moment and levels are left out. Its PAW file is pslibrary's, regenerated with an added f projector that was set by agreement with VASP.", "r²SCAN can choose the wrong magnetic order, or give one to a crystal that really has none."], "caution": "Some of these results are doubtful; see the notes after them.", "structure": {"cell": {"a": 5.498, "b": 5.908, "c": 9.518, "beta": 123.13}, "sites": [["Na", "2a", 0, 0, 0], ["Nd", "4e", 0.2245, 0.0736, 0.7441], ["Ir", "2d", 0.5, 0, 0.5], ["O", "4e", 0.1493, 0.1753, 0.4468], ["O", "4e", 0.279, 0.722, 0.438], ["O", "4e", 0.3776, 0.0452, 0.2629]], "relaxed_in": "r²SCAN", "starting_structure": "a measured one from the Crystallography Open Database"}, "values": {"neel_temperature_without_4f_moments_K": null, "mean_field_temperature_without_4f_moments_K": null, "curie_weiss_temperature_without_4f_moments_K": 5.6, "model_keeps_the_order": false, "magnon_bandwidth_meV": null, "mean_spins_with_what_they_induce_μB": {"Ir": 2.0}, "chief_couplings": [{"pair": "Ir–Ir", "distance_Å": 5.5, "neighbours": 2, "spins": "parallel", "J_meV": 0.63}, {"pair": "Ir–Ir", "distance_Å": 5.6, "neighbours": 4, "spins": "half opposed", "J_meV": -0.89}, {"pair": "Ir–Ir", "distance_Å": 5.74, "neighbours": 4, "spins": "half opposed", "J_meV": 2.69}, {"pair": "Ir–Ir", "distance_Å": 5.91, "neighbours": 2, "spins": "opposed", "J_meV": -3.5}]}, "ground_state": {"method": "r²SCAN", "program": "our DFT code", "energy_above_hull_meV_per_atom": 0, "magnetic_order_without_4f_moments": "antiferromagnetic"}, "notes_on_the_results": {"notes": ["They are fitted to E = −Σ J e·e over pairs of unit vectors, so a positive J favours parallel spins. There are 6 couplings, out to 8.1 Å, which take in those of longer bonds. Of the couplings, 2 are too small to tell from none, and taken as none. The fit misses the energies by 0.12 meV per spin, where those energies span 15 meV per spin. The 4f spins of Nd are left out, since those electrons are held in the core. So these results are for the other spins alone. In the real crystal the 4f spins couple to those, which can change the order, its temperature and its magnons, most where the other spins' own couplings are weak.", "All of one atom's couplings add up to: Ir +8.26 meV. In such a sum each counts as positive where it favours this order. In the model, parallel spins lie 3.4 meV per spin above this order, with the structure held.", "Cooled in UppASD, the model ends in a spiral or canted state, 0.57 meV per spin below this order. That gain is 12.1% of the cooled state's energy. In that state the Ir–Ir pairs at 5.74 Å that are opposed in this order have a mean cosine of +0.50, and the Ir–Ir pairs at 5.91 Å that are opposed in this order have a mean cosine of −0.50.", "In a classical Monte Carlo (UppASD) the cooled state orders at 12 K, against 36 K in mean field. Since that state isn't the collinear order that was calculated, neither of its temperatures is given as a value. In one direction the order has next to no stiffness, so the Monte Carlo's figure depends much on the shape of the sample that was simulated, and isn't given as a value.", "The remaining notes are on the crystal's structure and ground state.", "Without a U, the gap in r²SCAN of a compound with moments on an open d shell can be several times too narrow.", "The ground state leaves out spin–orbit coupling, which is strong on Ir, and can change or remove the moments, and with them the order and any gap.", "By the formula's charges, its Ir has four 5d electrons, and in an octahedron spin–orbit coupling usually leaves such an ion with no moment (J = 0). So the real crystal may well have no moments on Ir, and no order of them. In our tests K₂OsBr₆ and Ba₂YIrO₆ kept their moments even with the coupling, though both are really non-magnetic (Warzanowski et al., doi:10.1103/PhysRevB.108.125120, 2023; and Hammerath et al., arXiv:1707.06027, 2017)."]}, "run_times": {"this_property": ["Our DFT code, r²SCAN single point, 17 runs (spin-polarised): from 12 s (20 atoms, 72 k-points) to 52 s (40 atoms, 40 k-points) on 16 vCPUs (AMD EPYC), summing to 7.6 min.", "UppASD, classical Heisenberg Monte Carlo temperature scan with the model's ground state (4 spins and 24 couplings per cell, supercells of some thousands of spins): 26 s on 16 vCPUs (Intel Xeon).", "Together these used 2.1 vCPU-hours."]}}